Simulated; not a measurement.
{"formula": "Sr2MgNi3Ge4", "space_group": "P-4m2", "property": "Bader charges", "method": {"name": "r²SCAN, with Bader's analysis of the density", "program": "our DFT code", "known_error": "In our tests on over 100 crystals, our DFT code's and VASP's mean charges of an element differed by 0.01 e in the median, and by about 0.3 e at most, in perchlorates, where our DFT code's match a calculation with all the electrons."}, "notes": ["Sites are numbered by element in the order of the structure's list, and are given only where an element's atoms differ by 0.05 e or more.", "A Bader charge is not an oxidation state: in a salt it's usually smaller, and in an alloy it also counts how the atoms share the space.", "Our own script averages the atoms' charges, and gives any maximum of the density on a bond between two like atoms of a non-metal or metalloid to those atoms.", "Electrons between the atoms, as in an electride, count as an atom's unless the density has a maximum there."], "values": {"mean_charges_e": {"Sr": 1.35, "Mg": 1.53, "Ni": -0.44, "Ge": -0.72}, "charges_of_unlike_sites_e": {"Ge1": -0.21, "Ge2": -0.2, "Ge3": -1.24}, "mean_basin_volumes_Å3": {"Sr": 17.6, "Mg": 6.3, "Ni": 16.7, "Ge": 23.1}}, "structure": {"cell": {"a": 4.248, "c": 10.208}, "sites": [["Sr", "2g", 0, 0.5, 0.2587], ["Mg", "1a", 0, 0, 0], ["Ni", "1b", 0.5, 0.5, 0], ["Ni", "2g", 0, 0.5, 0.6131], ["Ge", "1c", 0.5, 0.5, 0.5], ["Ge", "1d", 0, 0, 0.5], ["Ge", "2g", 0, 0.5, 0.8524]], "relaxed_in": "r²SCAN", "starting_structure": "a calculated one from the Alexandria database"}, "ground_state": {"method": "r²SCAN", "program": "our DFT code", "energy_above_hull_meV_per_atom": 75, "magnetic_order": "none"}, "run_times": {"this_property": ["Our DFT code, r²SCAN single point with Bader charges (10 atoms, 486 k-points): 44 s on 4 vCPUs (AMD EPYC)."]}}